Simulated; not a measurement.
{"formula": "BiSbTe3", "space_group": "P2/m", "property": "one free layer's structure and bands, and the energy to peel it off the crystal", "method": {"name": "r²SCAN+rVV10, with HSE06 for the gap that is marked so", "program": "dft", "known_error": "In our tests its exfoliation energies lay within the wide scatter of measurements for three crystals and 35% under the one measurement for a fourth, the gaps of 11 monolayers were on average a fifth narrower than tunnelling spectra give on a substrate (which itself narrows them), and the ionisation energies of three dichalcogenides were within 0.15 eV of the usual values on a substrate, so that with the narrow gaps their affinities came out 0.4 to 0.6 eV too large, while wide-gap BN's ionisation energy was 1.5 eV too small. Those tests were all without HSE06."}, "notes": ["X lies along the layer's a, and Y along its b.", "The layer's other figures leave out spin–orbit coupling.", "The shortest contact between the crystal's layers is Te–Te.", "The layer was relaxed with about 14 Å of vacuum between its images, keeping its symmetry, and wasn't tested for distortions or unstable vibrations. Its cell is converged to about 0.3% by its stress, with any steps made between relaxations in fixed cells.", "The space group and the ground state are the bulk crystal's, as are the sizes of the errors in the later notes, though their warnings about the method hold for the layer too.", "The remaining notes are on the crystal's structure and ground state.", "The ground state's two gaps alone don't show whether spin–orbit coupling has inverted the bands.", "Without spin–orbit coupling, the gap in r²SCAN+rVV10 of a compound of Pb, Bi or Po can be far wider than the real one, as it is in PbTe and Bi₂Te₃.", "With spin–orbit coupling a gap in r²SCAN+rVV10 is usually too narrow, unless the bands are inverted, so it needn't be nearer the real one than the gap without."], "caution": "Some of these results are doubtful; see the notes after them.", "structure": {"free_layer": {"layer_group_in_its_standard_setting": "p2/m11", "cell": {"a": 4.316, "b": 7.488, "gamma": 90.0}, "columns": ["element", "x", "y", "height_Å"], "atoms": [["Bi", 0.0, 0.6679, -2.039], ["Bi", 0.0, 0.3321, 2.039], ["Sb", 0.5, 0.1651, -2.008], ["Sb", 0.5, 0.8349, 2.008], ["Te", 0.5, 0.8442, -3.749], ["Te", 0.0, 0.3238, -3.705], ["Te", 0.0, 0.0, 0.0], ["Te", 0.5, 0.5, 0.0], ["Te", 0.0, 0.6762, 3.705], ["Te", 0.5, 0.1558, 3.749]], "relaxed_in": "r²SCAN+rVV10"}, "bulk_crystal": {"cell": {"a": 7.521, "b": 4.338, "c": 10.715, "beta": 103.49}, "sites": [["Bi", "2m", 0.3964, 0, 0.1946], ["Sb", "2n", 0.1015, 0.5, 0.8087], ["Te", "1a", 0, 0, 0], ["Te", "1e", 0.5, 0.5, 0], ["Te", "2m", 0.207, 0, 0.6467], ["Te", "2n", 0.2762, 0.5, 0.3593]], "relaxed_in": "r²SCAN+rVV10", "starting_structure": "an ordered model of a disordered alloy, made by putting other elements into a structure from the Materials Project or the Crystallography Open Database and relaxing it with the learned potential PET-OMat"}}, "values": {"exfoliation_energy_meV_per_Å2": 19.5, "exfoliation_energy_meV_per_atom": 63, "layer_band_gap_eV": 1.04, "layer_gap_is_direct": false, "layer_least_direct_gap_eV": 1.16, "layer_valence_top_at": "a point 0.2 of the way from Γ to X", "layer_conduction_bottom_at": "Γ", "layer_band_gap_hse06_eV": 1.21, "layer_band_gap_with_spin_orbit_eV": 0.39, "layer_ionisation_energy_eV": 5.32, "layer_electron_affinity_eV": 4.29, "layer_magnetic_order": "none", "layer_thickness_between_outermost_nuclei_Å": 7.5, "layer_strain_when_freed_percent": {"least": -0.5, "greatest": -0.4}, "layer_spacing_in_the_crystal_Å": 10.42, "shortest_contact_between_layers_Å": 3.87}, "ground_state": {"method": "r²SCAN+rVV10", "program": "dft", "energy_above_hull_meV_per_atom": 0, "magnetic_order": "none"}, "notes_on_the_results": {"notes": ["Where the edges lie is less sure than the gap, since other valleys may come close.", "In HSE06, by the DFT code, at the same positions and without spin–orbit coupling, the layer's gap is 1.21 eV, indirect by 0.17 eV. The crystal's gap in HSE06 is 0.63 eV.", "In the DFT code's r²SCAN+rVV10, the layer's gap is 0.39 eV with spin–orbit coupling and 1.04 eV without. The gaps alone don't show whether it has inverted the bands."]}, "run_times": {"this_property": ["r²SCAN+rVV10 single point, 9 runs (10 atoms, 112 k-points): 6 to 9 s each on 16 vCPUs (AMD EPYC), summing to 63 s.", "r²SCAN+rVV10 single point, 3 runs (10 atoms, cell with vacuum): from 9 s (15 k-points) to 16 s (28 k-points) on 4 vCPUs (AMD EPYC), summing to 36 s.", "r²SCAN+rVV10 relaxation in a fixed cell, 4 runs (10 atoms, 28 k-points, cell with vacuum): from 8 s (4 steps) to 11 s (5 steps) on 16 vCPUs (AMD EPYC), summing to 37 s.", "r²SCAN+rVV10 single point with band energies, 8 runs (10 atoms, 18 k-points, cell with vacuum): from 10 s (bands at 34 k-points) to 15 s (bands at 58 k-points) on 16 vCPUs (AMD EPYC), summing to 1.7 min.", "HSE06 single point with band energies (10 atoms, 18 k-points, bands at 5 k-points, cell with vacuum): 22 s on 32 vCPUs (AMD EPYC).", "HSE06 single point with band energies (10 atoms, 50 k-points, bands at 7 k-points): 38 s on 16 vCPUs (AMD EPYC).", "r²SCAN+rVV10+SOC single point with band energies, 2 runs (10 atoms, 15 k-points, cell with vacuum): 30 s (with a search for the band edges over many further k-points) and 35 s (bands at 15 k-points) on 16 vCPUs (AMD EPYC).", "Together these used 95 vCPU-minutes."]}}